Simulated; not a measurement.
{"formula": "Mg2Pd9Te", "space_group": "P4/mmm", "property": "orbital make-up of the electronic states", "method": {"name": "r²SCAN, with Löwdin's projections of the states", "program": "our DFT code", "known_error": "In our tests on 61 crystals, our DFT code and VASP agreed within 0.05 eV on a centre and 1 point on a share nine times in ten, but another choice of orbitals often changes a share by 10 to 60% of itself, and typically moves a centre by 0.1 eV, or by 0.3 for an early metal's d and 0.7 for a metal's p."}, "notes": ["Our DFT code projects the states on free atoms' orbitals, made orthogonal by Löwdin's method, and our own script averages over energy, so counts and shares are approximate.", "A shell's centre is the mean energy of the middle 80% of its filled states, over all its element's atoms, and its marks are the means around their 10% and 90% points. Its count includes its share of the bonds, so a formally empty shell has one too.", "Energies are from the Fermi level, and states are counted down to −12 eV, or −17 for Te 5s and Te 5p. A shell may have gaps between its marks, so its centre is a mean and needn't be a level. Weight in a distant band can pull a mark far out, and the centre too.", "Densities of states are of both spins, and are converged to about 5%, except beside narrow peaks and in dips. Those at the Fermi level are averaged over about 0.1 eV, so beside a steep edge they take in its tail.", "The rest of the states lies in shells that aren't named, such as most elements' outer s, or in no orbital, as between the atoms. Most metals' empty p shells aren't projected on, so their neighbours' counts and shares take in part of that weight.", "These states are calculated without spin–orbit coupling, which would split Te 5p."], "structure": {"cell": {"a": 3.967, "c": 11.942}, "sites": [["Mg", "2g", 0, 0, 0.3393], ["Pd", "1c", 0.5, 0.5, 0], ["Pd", "2e", 0, 0.5, 0.5], ["Pd", "2h", 0.5, 0.5, 0.3356], ["Pd", "4i", 0, 0.5, 0.1721], ["Te", "1a", 0, 0, 0]], "relaxed_in": "r²SCAN", "starting_structure": "a calculated one from the Alexandria database"}, "values": {"filled_shells": {"Pd 4d": {"electrons_per_atom": 9.4, "centre_eV": -2.59, "lower_mark_eV": -4.4, "upper_mark_eV": -0.8}, "Te 5s": {"electrons_per_atom": 1.8, "centre_eV": -12.3, "lower_mark_eV": -13.6, "upper_mark_eV": -2.4}, "Te 5p": {"electrons_per_atom": 3.8, "centre_eV": -5.47, "lower_mark_eV": -7.0, "upper_mark_eV": -1.4}}, "states_at_the_fermi_level_per_eV_per_atom": 0.84, "mean_states_per_eV_per_atom_in_ranges_from_the_fermi_level": {"−1.5 to 0 eV": 1.27, "−0.3 to 0 eV": 1.01, "0 to 0.3 eV": 0.56, "0 to 1.5 eV": 0.34}, "shares_at_the_fermi_level_percent": {"Pd 4d": 82, "Te 5p": 6, "the rest": 13}, "states_at_the_fermi_level_per_eV_per_atom_of_its_element": {"Pd 4d": 0.91, "Te 5s": 0.022, "Te 5p": 0.56}}, "ground_state": {"method": "r²SCAN", "program": "our DFT code", "energy_above_hull_meV_per_atom": 53, "magnetic_order": "none"}, "notes_on_the_results": {"notes": ["Within 1.5 eV of the Fermi level the density of states, per eV and atom and averaged over about 0.1 eV, is highest (2.30) at the lower end of that range. Within 1.5 eV of the Fermi level it is lowest (0.23) at +1.35 eV."]}, "run_times": {"this_property": ["Our DFT code, r²SCAN single point with density of states (12 atoms, 243 k-points, 1,734-point k-mesh for the density of states): 34 s on 16 vCPUs (Intel Xeon)."]}}